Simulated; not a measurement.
{"formula": "Ta3NbC2As2", "space_group": "P3m1", "property": "orbital make-up of the electronic states", "method": {"name": "r²SCAN, with Löwdin's projections of the states", "program": "our DFT code", "known_error": "In our tests on 61 crystals, our DFT code and VASP agreed within 0.05 eV on a centre and 1 point on a share nine times in ten, but another choice of orbitals often changes a share by 10 to 60% of itself, and typically moves a centre by 0.1 eV, or by 0.3 for an early metal's d and 0.7 for a metal's p."}, "notes": ["Our DFT code projects the states on free atoms' orbitals, made orthogonal by Löwdin's method, and our own script averages over energy, so counts and shares are approximate.", "A shell's centre is the mean energy of the middle 80% of its filled states, over all its element's atoms, and its marks are the means around their 10% and 90% points. Its count includes its share of the bonds, so a formally empty shell has one too.", "Energies are from the Fermi level, and states are counted down to −17 eV. A shell may have gaps between its marks, so its centre is a mean and needn't be a level. Weight in a distant band can pull a mark far out, and the centre too.", "Densities of states are of both spins, and are converged to about 5%, except beside narrow peaks and in dips. Those at the Fermi level are averaged over about 0.1 eV, so beside a steep edge they take in its tail.", "The rest of the states lies in shells that aren't named, such as most elements' outer s, or in no orbital, as between the atoms. Most metals' empty p shells aren't projected on, so their neighbours' counts and shares take in part of that weight.", "These states are calculated without spin–orbit coupling, which would split Ta 5d."], "structure": {"cell": {"a": 3.337, "c": 11.816}, "sites": [["Ta", "1a", 0, 0, 0], ["Ta", "1a", 0, 0, 0.3117], ["Ta", "1b", "1/3", "2/3", 0.4996], ["Nb", "1b", "1/3", "2/3", 0.8119], ["C", "1c", "2/3", "1/3", 0.4056], ["C", "1c", "2/3", "1/3", 0.9085], ["As", "1a", 0, 0, 0.6547], ["As", "1b", "1/3", "2/3", 0.1561]], "relaxed_in": "r²SCAN", "starting_structure": "a calculated one from the Open Quantum Materials Database"}, "values": {"filled_shells": {"Ta 5d": {"electrons_per_atom": 3.9, "centre_eV": -4.17, "lower_mark_eV": null, "upper_mark_eV": -1.1}, "Nb 4d": {"electrons_per_atom": 4.2, "centre_eV": -3.87, "lower_mark_eV": null, "upper_mark_eV": -1.0}, "C 2p": {"electrons_per_atom": 3.3, "centre_eV": -5.21, "lower_mark_eV": -7.1, "upper_mark_eV": -3.3}, "As 4s": {"electrons_per_atom": 1.5, "centre_eV": -12.31, "lower_mark_eV": -13.6, "upper_mark_eV": -8.8}, "As 4p": {"electrons_per_atom": 3.7, "centre_eV": -4.36, "lower_mark_eV": -7.0, "upper_mark_eV": -1.8}}, "states_at_the_fermi_level_per_eV_per_atom": 0.3, "mean_states_per_eV_per_atom_in_ranges_from_the_fermi_level": {"−1.5 to 0 eV": 0.24, "−0.3 to 0 eV": 0.3, "0 to 0.3 eV": 0.32, "0 to 1.5 eV": 0.46}, "shares_at_the_fermi_level_percent": {"Ta 5d": 55, "Nb 4d": 23, "As 4p": 12, "C 2p": 6, "As 4s": 1, "the rest": 3}, "states_at_the_fermi_level_per_eV_per_atom_of_its_element": {"Ta 5d": 0.44, "Nb 4d": 0.54, "C 2p": 0.074, "As 4s": 0.014, "As 4p": 0.15}}, "ground_state": {"method": "r²SCAN", "program": "our DFT code", "energy_above_hull_meV_per_atom": 14, "magnetic_order": "none"}, "notes_on_the_results": {"notes": ["Part of Ta 5d lies far down, among the s bands, which pull its lower mark down to −9.9 eV, so that isn't given as a value.", "Part of Nb 4d lies far down, among the s bands, which pull its lower mark down to −9.2 eV, so that isn't given as a value.", "Within 1.5 eV of the Fermi level the density of states, per eV and atom and averaged over about 0.1 eV, is highest (0.81) at the upper end of that range. Within 1.5 eV of the Fermi level it is lowest (0.17) at −1.05 eV."]}, "run_times": {"this_property": ["Our DFT code, r²SCAN single point with density of states (8 atoms, 432 k-points, 3,174-point k-mesh for the density of states): 23 s on 16 vCPUs (AMD EPYC)."]}}